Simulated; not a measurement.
{"film": "amorphous In–Zn oxide (In:Zn = 1:1)", "defect": "one added H", "series": "Added H atoms in amorphous In–Zn oxide (In:Zn = 1:1), from site to site", "method": "Plane-wave PAW DFT in our DFT code, at the one k-point (¼, ¼, ¼) and at the film's own fixed lattice. r²SCAN found the structures, with the middle of a smooth cutoff at 330 eV in the searches and then at 540 eV. HSE06, DD-PBE0 and HISS are single points at those structures, at 510 eV. DD-PBE0 has 1/ε∞ = 0.248 of exact exchange, by the film's calculated ε∞, and HISS is a double range-separated hybrid. An even number of electrons was relaxed without spin, and then tested for a lower magnetic state in r²SCAN, but in the hybrids only at saddles with a narrow gap. \"HSE06, relaxed\" is no single point, but has each structure converged again in HSE06. At each charge DFT relaxed starting structures about the site, and for a full shell that stayed there a learned potential proposed more. The lowest form at the site was taken, which needn't be the lowest in the cell. Where hops were searched, it then settled, step by step, into any lower minimum that it reaches with its electrons kept, either over less than 0.2 eV or, if that minimum is no hop away, by a way no higher than its lowest hop. Values are for the settled form unless they say otherwise. H was searched throughout one sphere, of radius 3.5 Å about an O, so its forms lie at different places. At +1 it's a hydroxyl. At −1 it was searched as H⁻ on metal, and separately as a hydroxyl beside two electrons that metals trap within 4.2 Å of the H, and a level takes the lower of those in each method unless it says otherwise. That second search mostly began by drawing two metals together as the O between them made way. It had no learned potential, hops or settling, so how fast its form arises is unknown, and charge 0 wasn't started from it. A formation energy has the Fermi level at the conduction edge, counts O from ½O₂ and H from ½H₂ at rest, and has Kumagai and Oba's correction for a charge's images. A level (q/q′) is the Fermi level at which those charges tie. Levels are counted from the same method's conduction edge in the perfect cell, with its atoms at rest, so a negative one is in the gap and a positive one in the band. That edge is at Γ, from a 2×2×2 mesh. Electrons that spread over more than a quarter of the atoms are the band's, and give no value. Atoms' shares and charges, lengths and harmonic wavenumbers are r²SCAN's. A free energy adds the ideal gas and three modes for each atom that comes or goes, and no other change in the film's vibrations or edges. To see whether the glass itself had relaxed, each full shell's form was undone, with any missing O put back in the best of up to 25 holes. A form one hop away wasn't, and may include such a gain. It's the end of one of the lowest few hops, and others may end lower. In, Ga and Zn count as bonded to O within 2.65, 2.35 and 2.5 Å, and to H within 2.45, 2.2 and 2.25. A bond to O is broken or made if it passes that by 0.15 Å on both sides. Coordinates are in Å from the O, the vacant site, the H or the middle of two H.", "film's_making": "The film is modelled by 7 cubic, periodic and stoichiometric cells of 162 atoms, with no surface and no hydrogen of their own. A learned potential cooled each from a melt, at 10 K/ps from 1,900 to 700 K, at no pressure. 5 more of this film's cells were dropped for beginning to crystallise. r²SCAN relaxed the cells to zero pressure, though a cube keeps a shear stress of about 1 GPa, and aged them: it put a vacancy (neutral, and +2) or a proton at each O, or a hydride beside each metal atom, relaxed, undid that and relaxed again, and kept any form that was over 0.04 eV lower with no O–O or metal–metal bond. A wider search can still find lower ones. A sputtered or ALD film isn't made so, and its structure may differ.", "known_errors": "At 34 sites r²SCAN's search was repeated with twice the effort and another seed. Of their 60 forms, 49 kept their energy within 0.05 eV. Seven came out lower, by up to 0.4 eV (about 30% of r²SCAN's gap), and four higher, by up to 0.75. Forms in five compositions were relaxed again in cells eight times as large, in r²SCAN at the lower cutoff and with no new search. Some bare vacancies then gave their electrons to the band, and fell by 0.4 to 1.5 eV (30% of r²SCAN's gap or more), so the small cell can hold forms that a film wouldn't. They were all three neutral ones whose filled level lay within 0.3 eV of the conduction edge, three of 13 from there to 0.7, and seven of nine at +1 within 0.6, but none of 13 deeper forms. With electrons kept at the defect, 39 levels moved by 0.05 eV (root mean square; 4% of that gap), and 81 formation energies by 0.06, but 20 others, in which more than five atoms move over 0.5 Å, by 0.18 (15%). At the same structures, 16 r²SCAN levels differed in VASP by 0.04 eV, and 40 formation energies by 0.07 (root mean squares; 3 and 5% of the gap). From each method's conduction edge, 29 levels lay on average 0.57 eV higher in r²SCAN than in the RPA with G₀W₀'s edge, and 0.40 higher in HSE06 (19 and 14% of G₀W₀'s gap). DD-PBE0's and HISS's differed from the RPA's by 2 and 5% of it (root mean squares), though their gaps are 17% wider. Those tests were made before the hydroxyl was searched at −1. With about twice the starts its energy stayed within 0.05 eV at 17 of 24 sites, fell at six, by up to 0.3 eV (about 25% of r²SCAN's gap), and rose at one, by 0.4. A site then also starts from the whole cell's other minima, which lowered about one in eight, by a median of 0.3 eV and up to 1.2. Others may be missed by as much. In cells eight times as large, 20 forms with two electrons trapped beside one H were relaxed again too. Five of the nine whose filled level lay over r²SCAN's conduction edge or within 0.3 eV of it gave them to the band, but none of 11 deeper ones. With their electrons kept, their levels moved by 0.05 eV (root mean square; 3% of r²SCAN's gap). With the hydroxyl, 13 r²SCAN levels differed in VASP by 0.02 eV (2% of the gap), and 11 lay on average 0.57 eV over the RPA's, HSE06's 0.36 over, DD-PBE0's 0.04 under and HISS's 0.06 over (19, 12, 1 and 2% of G₀W₀'s gap). The correction for images puts its whole charge at the H, which by a model of two point charges lowers its level by about 0.02 eV.", "lab_check": "We found no measured thermodynamic level or formation energy of this defect in an amorphous film, so those and their trends with composition are unchecked. r²SCAN and HSE06 make H a shallow donor in crystalline ZnO, In₂O₃ and β-Ga₂O₃, as H or muonium is observed to be, while DD-PBE0 and HISS put its (+1/−1) level 0.3 eV under β-Ga₂O₃'s conduction edge. In dense amorphous InGaZnO₄ each method makes the lowest H⁺ stabler than the lowest H⁻ up to the conduction edge, in all eight cells, and in HSE06 no neutral atom was stable at any of 58 sites, as measured carriers and muons imply. A hydroxyl beside two trapped electrons, which was searched after that check, is stabler than the cell's lowest H⁺ at the edge in one of them in DD-PBE0 and HISS, and in none in r²SCAN or HSE06. With no bar set, H⁻'s filled level there (at the 50 or so sites where it stood out from the valence band) was on average 27% shallower in HSE06 than a measured state that grows with H but may be OH's, and 3 to 6% deeper in HISS and DD-PBE0. Five of hydrogen's harmonic wavenumbers in crystalline ZnO and In₂O₃ were 5.3% from measured ones in r²SCAN (root mean square, with the stretches' anharmonicity taken out), which just misses our bar of 5%. HSE06's gap of amorphous InGaZnO₄ is 21% under measured ones, and DD-PBE0's and HISS's are 8 to 9% over.", "cell": {"atoms": "In36 Zn36 O90", "side_Å": 12.68, "film's_density_g/cm³": 6.32}, "site": "cell 3, site 90, an O that was chosen at random, apart from its cell's others", "cell's_gap_eV": {"r²SCAN": 0.83, "HSE06": 1.87, "DD-PBE0": 2.53, "HISS": 2.76, "HSE06, relaxed": 1.94}, "calculated_static_permittivity_in_the_correction": 14.6, "charges": [{"charge": "+1", "starting_structures": "55, of which 8 went to another place or bonding", "hydrogen_is": "a hydroxyl", "hydrogen": [{"nearest_O_Å": 0.99, "next_O_Å": 1.66, "between_those_O_Å": 2.62, "nearest_O's_metals": "Zn at 2.02 Å (4 O), In at 2.21 Å (6 O), Zn at 2.27 Å (5 O)", "Bader_charge_e": 0.59}], "from_the_chosen_site_Å": 1.74, "film's_change": {"furthest_move": "O by 0.77 Å", "move_over_0.5_Å": "3 O", "bonds_broken": "2 Zn–O", "bonds_made": "2 Zn–O"}, "atoms_within_3.5_Å_xyz": "H 0.00 0.00 0.00; O 0.12 0.93 -0.31; O -0.20 -1.64 0.07; Zn -1.41 0.48 -1.91; In 2.32 0.81 -0.43; Zn -0.95 2.34 0.66; In -2.10 -1.25 0.92; O 2.08 0.22 1.71; In 0.93 -1.50 2.08; In 0.69 -1.92 -2.01; O -2.78 -0.36 -0.83; O 2.43 -1.17 -1.16; O -1.04 -1.25 2.71; O -0.07 -0.41 -3.14; O -0.76 2.09 2.59", "H's_wavenumbers_cm⁻¹": [3174, 1166, 886], "formation_energy_eV": {"r²SCAN": -1.32, "HSE06": -1.24, "DD-PBE0": -0.94, "HISS": -1.0, "HSE06, relaxed": -1.19}, "of_which_the_images'_correction_in_r²SCAN_eV": 0.07, "to_add_for_a_free_energy_eV": {"for its H, against 0.05 bar of H₂": {"100 °C": 0.44}}}, {"charge": "0", "searched_without": "any start from the hydroxyl beside trapped electrons, which with one electron may be a form too, and the lowest", "starting_structures": "2, of which 1 gave electrons to the conduction band", "hydrogen_is": "H on metal", "hydrogen": [{"nearest_O_Å": 2.232, "its_metals": "Zn at 1.71 Å (4 O), In at 2.09 Å (5 O)", "Bader_charge_e": -0.22}], "from_the_chosen_site_Å": 2.39, "film's_change": {"furthest_move": "O by 0.28 Å"}, "formation_energy_eV": {"r²SCAN": 2.02, "HSE06": 2.38, "DD-PBE0": 2.39, "HISS": 2.55}}, {"charge": "−1", "searched_as": "H⁻ on metal", "starting_structures": "45, of which 5 went to another place or bonding and 14 gave electrons to the conduction band", "hydrogen_is": "H on metal", "hydrogen": [{"nearest_O_Å": 2.311, "its_metals": "Zn at 1.78 Å (4 O), In at 1.93 Å (5 O), Zn at 2.01 Å (4 O)", "Bader_charge_e": -0.47}], "from_the_chosen_site_Å": 2.62, "film's_change": {"furthest_move": "O by 0.51 Å", "move_over_0.5_Å": "1 O", "bonds_made": "1 Zn–O"}, "atoms_within_3.5_Å_xyz": "H 0.00 0.00 0.00; Zn 0.36 1.68 -0.48; In -0.77 -1.72 -0.43; Zn -1.17 0.59 1.52; O 0.59 1.64 1.52; O -2.45 -0.64 0.42; O 0.21 -2.31 1.38; O -1.51 1.82 -1.33; O 1.47 1.09 -2.04; O 1.12 -2.21 -1.30; O -1.46 -0.91 -2.26; Zn 0.04 0.05 -3.00; In 2.18 -2.08 0.74; Zn 2.52 1.15 1.63; Zn -2.94 0.31 -1.31; O 3.26 -0.32 0.36; O -0.98 -0.28 3.26", "H's_wavenumbers_cm⁻¹": [1523, 786, 695], "highest_filled_Kohn–Sham_level_with_over_8%_on_H,_where_near_or_over_the_valence_edge_eV": {"r²SCAN": -0.2, "HSE06": -1.03, "DD-PBE0": -1.68, "HISS": -1.74, "HSE06, relaxed": -1.11}, "formation_energy_eV": {"r²SCAN": 1.8, "HSE06": 1.73, "DD-PBE0": 1.44, "HISS": 1.4, "HSE06, relaxed": 1.69}, "of_which_the_images'_correction_in_r²SCAN_eV": 0.1, "to_add_for_a_free_energy_eV": {"for its H, against 0.05 bar of H₂": {"100 °C": 0.3, "250 °C": 0.42}}}, {"charge": "−1", "searched_as": "a hydroxyl beside two trapped electrons", "starting_structures": "94, of which 77 gave electrons to the conduction band and 6 trapped their charge elsewhere in the film", "hydrogen_is": "a hydroxyl", "hydrogen": [{"nearest_O_Å": 0.972, "next_O_Å": 1.8, "between_those_O_Å": 2.63, "nearest_O's_metals": "Zn at 2.11 Å (5 O), In at 2.19 Å (6 O), In at 2.40 Å (6 O)", "Bader_charge_e": 0.57}], "trapped_electrons": {"of_the_highest_filled_level": "In with 4 O has 12% (and gains 0.55 e), In with 4 O has 11% (and gains 0.45 e), Zn with 3 O has 8% (and gains 0.22 e)", "closest_of_those_metals": "In–Zn at 2.88 Å, against 3.18 in the perfect film"}, "from_the_chosen_site_Å": 1.67, "film's_change": {"furthest_move": "O by 3.68 Å", "move_over_0.5_Å": "2 O and 1 Zn", "bonds_broken": "2 In–O and 2 Zn–O", "bonds_made": "2 In–O and 2 Zn–O"}, "atoms_within_3.5_Å_xyz": "H 0.00 0.00 0.00; O -0.44 -0.07 0.86; O 0.46 1.24 -1.23; Zn -0.72 1.98 0.43; O -0.05 -2.21 -0.52; Zn -1.04 0.20 -2.19; In -1.89 -1.66 0.43; In 1.01 -1.87 1.51; O 2.26 -0.13 1.40; In 2.47 0.50 -0.91; O -2.53 -0.71 -1.36; O -0.51 1.90 2.42; Zn 1.38 1.27 2.59; O -2.52 1.99 -0.43; O 2.56 -1.53 -1.47; O -0.93 -2.27 2.25; Zn -2.22 0.81 2.50", "H's_wavenumbers_cm⁻¹": [3551, 915, 788], "trapped_electrons'_Kohn–Sham_level_eV": {"r²SCAN": -0.32, "HSE06": -0.96, "DD-PBE0": -1.6, "HISS": -1.53, "HSE06, relaxed": -1.01}, "formation_energy_eV": {"r²SCAN": 2.43, "HSE06": 2.3, "DD-PBE0": 2.0, "HISS": 2.08, "HSE06, relaxed": 2.26}, "of_which_the_images'_correction_in_r²SCAN_eV": 0.1, "to_add_for_a_free_energy_eV": {"for its H, against 0.05 bar of H₂": {"100 °C": 0.44}}, "relaxed_at_+1,_in_r²SCAN_at_the_lower_cutoff": {"over_the_form_given_at_+1_eV": 2.77, "film's_furthest_atom_from_its_first_place_Å": 2.81}}], "level_(+1/−1)_from_the_conduction_edge_eV": {"r²SCAN": 1.56, "HSE06": 1.48, "DD-PBE0": 1.19, "HISS": 1.2, "HSE06, relaxed": 1.44}, "that_level_with_each_form_at_−1_eV": {"searched as H⁻ on metal": {"r²SCAN": 1.56, "HSE06": 1.48, "DD-PBE0": 1.19, "HISS": 1.2, "HSE06, relaxed": 1.44}, "searched as a hydroxyl beside two trapped electrons": {"r²SCAN": 1.87, "HSE06": 1.77, "DD-PBE0": 1.47, "HISS": 1.54, "HSE06, relaxed": 1.73}}, "stable_charge_at_the_conduction_edge,_before_any_hop": {"r²SCAN": "+1", "HSE06": "+1", "DD-PBE0": "+1", "HISS": "+1", "HSE06, relaxed": "+1"}, "those_methods_agree_on_it": true, "repeats": [{"method": "Exact exchange with RPA correlation in our DFT code, on r²SCAN's orbitals, with a screening cutoff of 200 eV and at the same k-point and structures. The program warns of so coarse a mesh, but in one InGaZnO₄ cell a 2×2×2 one moved a level and two barriers by under 0.01 eV (about 1% of a barrier). The gap and the edge are G₀W₀'s, on r²SCAN, with a 2×2×2 mesh and a screening cutoff of 100 eV, and the images' correction is r²SCAN's.", "cell's_gap_eV": 2.12, "level_(+1/−1)_with_the_first_form_at_−1,_from_the_conduction_edge_eV": 1.1}], "notes": ["At charge 0, in relaxed HSE06, the electrons lie in the conduction band, so there is no value.", "At charge 0, the program warns of gap_may_close in relaxed HSE06.", "At charge 0, relaxing in HSE06 led to another structure, with a move of 1.7 Å, so that has no value.", "In the first form at −1, in r²SCAN, the highest filled level lies over the conduction edge or within 0.3 eV of it, so in a larger cell the band may take its electrons.", "In the second form at −1, a start whose charge was trapped further off, and so doesn't count as this defect's, lay 0.7 eV lower in the search.", "In the second form at −1, the film doesn't go back once the defect is undone, but in r²SCAN stays 2.61 eV over where it began."], "note_on_the_runs": "A run of rough relaxations has up to four, with the time of all and the steps of the longest.", "run_times": ["rough r²SCAN relaxations of a search, in our DFT code, 31 runs (162 to 163 atoms): 57 to 478 s each on 8 vCPUs (AMD EPYC).", "relaxations with a learned potential, and not DFT, 2 runs (163 atoms): 6 to 7 s each on one shared H100.", "r²SCAN relaxation and single point, in our DFT code, 6 runs (162 to 163 atoms): 157 to 478 s each on 8 vCPUs (AMD EPYC, Intel Xeon).", "single points in HSE06, DD-PBE0, HISS, with the search for lower states, in our DFT code, 4 runs (162 to 163 atoms): 35 to 85 s each on one H200.", "HSE06 relaxation and single point, in our DFT code, 4 runs (162 to 163 atoms): 19 to 54 s each on one H200.", "r²SCAN force constants by finite differences, in our DFT code, 3 runs (163 atoms): 202 to 654 s each on 8 vCPUs (AMD EPYC, Intel Xeon).", "the molecule H₂ in each method, in our DFT code (2 atoms): 56 s on one H200.", "rough r²SCAN relaxations of a search, in our DFT code, 26 runs (162 to 163 atoms): 231 to 2,443 s each on 4 vCPUs (AMD EPYC, Intel Xeon).", "single points in HSE06, DD-PBE0, HISS, with the search for lower states, in our DFT code (163 atoms): 40 s on one H100.", "HSE06 relaxation and single point, in our DFT code (163 atoms): 25 s on one H100.", "single point with r²SCAN, then GW, in our DFT code (162 atoms): 34 s on one H200.", "single point with r²SCAN, then the RPA, in our DFT code, 2 runs (163 atoms): 78 to 81 s each on one H200.", "single points in r²SCAN, HSE06, DD-PBE0, HISS, with the search for lower states, in our DFT code (162 atoms): 109 s on one H200.", "single points in HSE06, with the search for lower states, in our DFT code (162 atoms): 41 s on one H200."]}